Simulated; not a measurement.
{"formula": "YScNiRu", "space_group": "F-43m", "property": "magnetic ground state among collinear orders", "method": {"name": "r²SCAN", "program": "dft", "known_error": "On metals of V to Ni other than oxides and halides in our tests, it told rightly whether a magnet has a net moment or is an antiferromagnet in 82 of 96, made strong magnets' net moments 14% too large on average, and gave moments to 13 of 22 that have no magnetic order. Its competing phases and elements may have used any of our builds. Put on one zero, their energies agreed within 0.13 meV per atom in nine of ten, but about one magnetic run in fifty ended in another state."}, "notes": ["The moments are spins alone, and a site's is that within a sphere whose radius is about 0.4 of its atom's shortest bond.", "Moments that are too large can reverse the polarisation's sign, as they do in iron.", "In our tests r²SCAN made most magnetic metals' net moments too large, a few by over half. A weak moment can be several times too large, and even a large one may not be real."], "caution": "Some of these results are doubtful; see the notes after them.", "structure": {"cell": {"a": 6.566}, "sites": [["Y", "4a", 0, 0, 0], ["Sc", "4b", 0.5, 0.5, 0.5], ["Ni", "4c", 0.25, 0.25, 0.25], ["Ru", "4d", 0.75, 0.75, 0.75]], "relaxed_in": "r²SCAN", "starting_structure": "a calculated one from the Alexandria database"}, "values": {"magnetic_order": "ferromagnetic", "kind_of_order_is_decided_in_this_method": true, "net_moment_μB_per_formula_unit": 0.3, "magnetisation_T": 0.049, "site_moments_μB": {"Y": -0.05, "Sc": -0.05, "Ni": 0.44, "Ru": 0.16}, "spin_polarisation_at_fermi_level_percent": -5, "list_of_orders": [{"order": "parallel spins", "energy_meV_per_magnetic_atom": 0}, {"order": "spins opposed in 2/3 of the Ni–Ni pairs at 4.65 Å (0.1 μB on Ru)", "energy_meV_per_magnetic_atom": 4.7}, {"order": "no moments", "energy_meV_per_magnetic_atom": 25}]}, "ground_state": {"method": "r²SCAN", "program": "dft", "energy_above_hull_meV_per_atom": 54}, "notes_on_the_results": {"notes": ["By their coarse meshes of k-points, the list's energies can be several meV off.", "The polarisation is averaged over about 0.1 eV, and is negative since it favours the minority spin.", "DFT often gives a metal weak moments that the real one lacks, so this one's may not be real.", "This is the lowest state found from nine collinear starts. The list's distances and energies, per Ni, are from rougher runs with fewer k-points, on the structure relaxed from parallel spins. With the full k-points, and relaxed only where that promised a gain, the best other state lies 4.6 meV per Ni higher."]}}